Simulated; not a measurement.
{"formula": "Ti2IrZn", "space_group": "P4/mmm", "property": "orbital make-up of the electronic states", "method": {"name": "r²SCAN, with Löwdin's projections of the states", "program": "our DFT code", "known_error": "In our tests on 61 crystals, our DFT code and VASP agreed within 0.05 eV on a centre and 1 point on a share nine times in ten, but another choice of orbitals often changes a share by 10 to 60% of itself, and typically moves a centre by 0.1 eV, or by 0.3 for an early metal's d and 0.7 for a metal's p."}, "notes": ["Our DFT code projects the states on free atoms' orbitals, made orthogonal by Löwdin's method, and our own script averages over energy, so counts and shares are approximate.", "A shell's centre is the mean energy of the middle 80% of its filled states, over all its element's atoms, and its marks are the means around their 10% and 90% points. Its count includes its share of the bonds, so a formally empty shell has one too.", "In our tests against measurement (in arXiv:1505.05245 and arXiv:2007.11150), r²SCAN put the d states of Zn and Cd 1.6 to 3.2 eV too high.", "Energies are from the Fermi level, and states are counted down to −12 eV, or −17 for Ti 3d and Zn 3d. A shell may have gaps between its marks, so its centre is a mean and needn't be a level. Weight in a distant band can pull a mark far out, and the centre too.", "Densities of states are of both spins, and are converged to about 5%, except beside narrow peaks and in dips. Those at the Fermi level are averaged over about 0.1 eV, so beside a steep edge they take in its tail.", "The rest of the states lies in shells that aren't named, such as most elements' outer s, or in no orbital, as between the atoms. Most metals' empty p shells aren't projected on, so their neighbours' counts and shares take in part of that weight.", "These states are calculated without spin–orbit coupling, which would split Ir 5d."], "structure": {"cell": {"a": 4.312, "c": 3.226}, "sites": [["Ti", "2e", 0, 0.5, 0.5], ["Ir", "1a", 0, 0, 0], ["Zn", "1c", 0.5, 0.5, 0]], "relaxed_in": "r²SCAN", "starting_structure": "a calculated one from the Alexandria database"}, "values": {"filled_shells": {"Ti 3d": {"electrons_per_atom": 3.0, "centre_eV": -2.36, "lower_mark_eV": -5.2, "upper_mark_eV": -0.4}, "Ir 5d": {"electrons_per_atom": 8.0, "centre_eV": -3.76, "lower_mark_eV": -5.1, "upper_mark_eV": -2.2}, "Zn 3d": {"electrons_per_atom": 9.9, "centre_eV": -7.72, "lower_mark_eV": -7.9, "upper_mark_eV": -7.5}}, "states_at_the_fermi_level_per_eV_per_atom": 0.73, "mean_states_per_eV_per_atom_in_ranges_from_the_fermi_level": {"−1.5 to 0 eV": 0.6, "−0.3 to 0 eV": 0.58, "0 to 0.3 eV": 1.05, "0 to 1.5 eV": 1.43}, "shares_at_the_fermi_level_percent": {"Ti 3d": 70, "Ir 5d": 20, "the rest": 10}, "states_at_the_fermi_level_per_eV_per_atom_of_its_element": {"Ti 3d": 1.02, "Ir 5d": 0.59, "Zn 3d": 0.009}}, "ground_state": {"method": "r²SCAN", "program": "our DFT code", "energy_above_hull_meV_per_atom": 57, "magnetic_order": "none"}, "notes_on_the_results": {"notes": ["Within 1.5 eV of the Fermi level the density of states, per eV and atom and averaged over about 0.1 eV, is highest (1.97) at +1.05 eV. Within 1.5 eV of the Fermi level it is lowest (0.49) at −0.30 eV."]}, "run_times": {"this_property": ["Our DFT code, r²SCAN single point with density of states (4 atoms, 704 k-points, 4,500-point k-mesh for the density of states): 18 s on 4 vCPUs (AMD EPYC)."]}}